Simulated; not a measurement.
{"formula": "AgBiS2", "space_group": "R-3m", "property": "electronic permittivity and Born charges", "method": {"name": "HSE06 perturbation theory, with the ions held, on the structure from r²SCAN", "program": "dft", "known_error": "In our tests of HSE06 on 19 crystals without moments, the electronic permittivity was typically 2% from the measured one, and at worst 35% too low."}, "notes": ["The indices and the reflectance, at normal incidence, hold well below the gap and above the vibrations, and the polarisability is by Clausius and Mossotti's relation. A single permittivity is a mean over directions, and the single index and the reflectance follow from the mean electronic permittivity. The principal indices are listed lowest first, and the birefringence is their spread.", "Tensors have x along a and y in the plane of a and b, and a Born tensor is that of the atom at its site's listed position, with a row for each direction of the field.", "The structure's stability wasn't tested in HSE06.", "The remaining notes are on the crystal's structure and ground state.", "A measured crystal that otherwise matches it is reported with a distortion to a lower symmetry, which the calculated one lacks.", "r²SCAN puts Cu's and Ag's filled d levels too high, so such a compound's gap is typically 0.6 to 1.1 eV too narrow, and can close.", "With spin–orbit coupling a gap in r²SCAN is usually too narrow, so it needn't be nearer the real one than the gap without."], "caution": "Some of these results are doubtful; see the notes after them.", "structure": {"cell": {"a": 4.027, "c": 19.01}, "sites": [["Ag", "3a", 0, 0, 0], ["Bi", "3b", 0, 0, 0.5], ["S", "6c", 0, 0, 0.2525]], "relaxed_in": "r²SCAN", "starting_structure": "a calculated one from the Materials Project"}, "values": {"electronic_permittivity": 13.1, "refractive_index": 3.62, "principal_refractive_indices": [3.302, 3.773, 3.773], "birefringence": 0.471, "reflectance_below_the_gap": 0.322, "electronic_polarisability_Å3_per_formula_unit": 17.0, "electronic_permittivity_tensor": [[14.2, 0, 0], [0, 14.2, 0], [0, 0, 10.9]], "born_charges_e": [{"site": "Ag", "mean": 1.97, "tensor": [[1.81, 0, 0], [0, 1.81, 0], [0, 0, 2.3]]}, {"site": "Bi", "mean": 5.45, "tensor": [[6.61, 0, 0], [0, 6.61, 0], [0, 0, 3.13]]}, {"site": "S", "mean": -3.71, "tensor": [[-4.21, 0, 0], [0, -4.21, 0], [0, 0, -2.71]]}]}, "ground_state": {"method": "r²SCAN", "program": "dft", "energy_above_hull_meV_per_atom": 10, "magnetic_order": "none"}, "notes_on_the_results": {"notes": ["Where the gap without exact exchange is narrow or closed, as it is here, HSE06's electronic permittivity can be far off. In our test on PbS, as HSE06 relaxed it, it was 24% too low.", "Spin–orbit coupling more than halves the gap in r²SCAN, so these values, which leave it out, may be far off.", "The remaining notes are on the crystal's structure and ground state.", "The crystal lies 10 meV per atom above another structure of this formula, one from our own calculations in space group P3_121."]}, "run_times": {"this_property": ["HSE06 single point (4 atoms, 49 k-points): 5 s on 16 vCPUs (AMD EPYC).", "HSE06 DFPT permittivity and Born charges with their ground state (4 atoms, 49 k-points, 1,176-point non-uniform k-mesh for the field's response in a reduced basis, 3×3×3 k-mesh for the exact exchange in that response): 4.2 min on 32 vCPUs (AMD EPYC).", "Together these used 2.3 vCPU-hours."]}}